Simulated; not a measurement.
{"material": "amorphous In₃₉Ga₃₀Zn₁₉Sn₁₂ oxide", "family": "amorphous oxide semiconductors", "design": {"base": "In", "second": "Ga", "second_percent": 30, "third": "Sn", "third_percent": 12, "fourth": "Zn", "fourth_percent": 19}, "nominal_atomic_percent": {"Ga": 12.17, "In": 15.82, "O": 59.43, "Sn": 4.87, "Zn": 7.71}, "method": "The learned potential PET-MAD-S 1.6 cooled 6 melts of about 100 atoms (starting temperature 3100 to 3600 K) at 69 to 80 K/ps, with its pressure corrected to DFT's, to 45% of their starting temperature, and then to 300 K in a few ps. r²SCAN+rVV10 then relaxed each glass's atoms and volume at 0 K. Springs kept the hot anions from pairing. So fast a quench leaves more disorder than a real glass has, and the composition may really crystallise or unmix. VASP then calculated the cells in r²SCAN+rVV10 at one k-point, without spin. A cell counts as relaxed if no force is over 0.15 eV/Å. A learned potential proposes how the ions follow a strain or a field, and directions in which it slides are pinned. That can leave one cell's modulus a fifth too high. The moduli are Voigt's averages, an upper bound. Neighbours are counted within 1.32 times the cation's usual distance to its three nearest anions, and their means are over the cations. The mean bond length averages each kind of bond's median. The formation energy is from the elements' crystals and molecules, whose runs had their own cutoff and k-meshes, with no correction. The electrons' responses are plain r²SCAN's. ε∞ is from our DFT code, by perturbation theory on a 3×3×3 mesh, with the cells as VASP had relaxed them. The ions' part of κ is VASP's, with Born charges from a finite field at one k-point. The spectrum is VASP's, of independent electrons on a 3×3×3 mesh, with the empty bands raised by HSE06's shift. Tauc's line is fitted where α is 30,000 to 200,000 per cm, and no gap is given where it ends well below the cells' lowest transitions. The index is at 633 nm, from our DFT code's ε∞, with that spectrum's dispersion.", "check_against_measurements": {"summary": "Against measurements on dense films and bulk glasses of oxides and oxynitrides, this method's mean error, and its root-mean-square error in a change, were: density 1% low and 5% (45 cases); Young's modulus 18% low and 21% (29 cases); index 1% high and 3% (34 cases); dielectric constant κ 3% low and 37% (76 cases); Tauc gap 13% low and 23% (31 cases, and 1 with no value). Over amorphous materials of all sorts, they were 1% high and 2% for 50 bond lengths, and 1% high and 13% for 53 coordination numbers. No formation energy or thermal conductivity was compared. Those cases had ε∞ from VASP's finite field at one k-point, so the index and κ with our DFT code's ε∞ haven't been compared with measurements.", "properties": {"density": {"bar": "met", "least_change_taken_as_resolved": "12%"}, "Young's modulus": {"bar": "missed, with an error in a change of 21% (23% among films), against a bar of 11% and 64% for predicting no change", "least_change_taken_as_resolved": "26%"}, "refractive index": {"bar": "missed, with an error in a change of 4.1% among films, against a bar of 3.5% and 19% for predicting no change", "least_change_taken_as_resolved": "7%"}, "dielectric constant κ": {"bar": "missed, with an error in a change of 37% (45% among films), against a bar of 15% and 90% for predicting no change", "least_change_taken_as_resolved": "57%"}, "mean bond length": {"bar": "missed, with an error in a change of 2.7% among films, against a bar of 2% and 22% for predicting no change", "least_change_taken_as_resolved": "4%"}, "mean coordination number": {"bar": "missed, with an error in a change of 13% (15% among films), against a bar of 10% and 69% for predicting no change", "least_change_taken_as_resolved": "17%"}}}, "density_g_per_cm3": {"mean": 6.212, "standard_error": 0.061, "cells": 6}, "youngs_modulus_gpa": {"mean": 108.33, "standard_error": 5.298, "cells": 6}, "refractive_index": {"mean": 2.099, "standard_error": 0.011, "cells": 4}, "static_dielectric_constant": {"mean": 15.596, "standard_error": 0.551, "cells": 4}, "mean_coordination": {"mean": 5.168, "standard_error": 0.048, "cells": 6}, "mean_bond_length_angstrom": {"mean": 2.052, "standard_error": 0.005, "cells": 6}, "formation_energy_ev_per_atom": {"mean": -1.816, "standard_error": 0.009, "cells": 6}, "reuss_lower_bound_on_youngs_modulus_gpa": 97.127, "neighbours": {"Ga": {"O": {"number": 4.63, "median_distance_angstrom": 1.899}}, "In": {"O": {"number": 5.705, "median_distance_angstrom": 2.158}}, "O": {"Ga": {"number": 0.944, "median_distance_angstrom": 1.899}, "In": {"number": 1.514, "median_distance_angstrom": 2.158}, "Sn": {"number": 0.48, "median_distance_angstrom": 2.063}, "Zn": {"number": 0.584, "median_distance_angstrom": 2.013}}, "Sn": {"O": {"number": 5.733, "median_distance_angstrom": 2.063}}, "Zn": {"O": {"number": 4.543, "median_distance_angstrom": 2.013}}}, "notes_on_the_results": {"remarks": ["HSE06's highest filled and lowest empty levels at Γ, which may be a defect's, lie 2.07, 2.34, 2.52, 2.16 eV apart in the cells. It puts the six levels on each side of the gap 1.18 eV further apart, on average, than r²SCAN does.", "No Tauc gap is given, since the fitted line ends below the cells' lowest transitions.", "The cells' own indices are 2.128, 2.101, 2.093, 2.075, and those cells' mean density is 6.266 g/cm³."]}, "run_times": ["r²SCAN response to a field in our DFT code, 4 runs (99 to 101 atoms): 28 to 30 s each on one H100."]}